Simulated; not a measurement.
{"formula": "MnTiO3", "space_group": "R3c", "property": "lattice thermal conductivity", "of": {"temperature_K": 300}, "method": {"name": "the phonons' Boltzmann equation with three-phonon, four-phonon and isotope scattering but none by spins, and wave-like tunnelling between branches, on forces from r²SCAN+U", "program": "The DFT code, phono3py 4.13 and FourPhonon 1.3, with our own scripts for the force constants", "known_error": "In our test of r²SCAN near 300 K on 44 crystals that are bonded in three dimensions, it lay typically 13% above single crystals' measured values and 50% above polycrystals', and one in ten was off by a factor of 2. None of those was a metal or a magnet, or held hydrogen."}, "notes": ["The conductivity is a mean over directions, for the perfect lattice as it is at 0 K, whether or not that survives to this temperature.", "The force constants were fitted to the forces in 142 randomly displaced supercells, with Born charges found by perturbation theory with PBEsol+U, on the crystal as relaxed in that, with a U of 3.9 eV on Mn.", "The forces are those of the antiferromagnetic state that was calculated, at 0 K. Heat that the spins carry is left out, and so is their scattering of phonons. That scattering would lower the lattice's part, above all where the spins are disordered. In our test at 300 K, MnF₂, MnO and MnTe, and NiO and Fe₂O₃ with a U, came out at 0.7 to 1.4 times their measured conductivities, but Cr₂O₃ at 3.4 times.", "The strongest bonds set the cubic forces' share, which says little of a loosely held atom.", "The carriers' medians are weighted by the heat that each mode carries, and that of the free path needn't be the product of the other two. These medians follow whichever modes still carry the heat, so more scattering can raise them.", "Branches are counted from the lowest at each wavevector.", "The phonons' mesh has 1,089 wavevectors, and a listed mode's share of the heat is that of all its equivalent wavevectors together. The modes nearest Γ also stand for the longer waves that the mesh misses, so their shares, and those of the lowest frequencies, depend on the mesh.", "Tunnelling between branches is in the conductivity, and is left out of the shares of the heat and of the medians.", "The heat capacity and the diffusivity too are the vibrations' alone.", "Wavevectors q are in the reciprocal axes of the conventional cell.", "The remaining notes are on the crystal's structure and ground state.", "The measured crystal that matches it was made under high pressure, and may be only metastable at normal pressure.", "A real form can lie above another if it is made at high pressure or temperature. DFT can also misrank two forms, as r²SCAN puts rutile above anatase, and hcp Co above bcc.", "In our tests on oxides of divalent Mn or Ni, the gap in r²SCAN with a U was mostly too narrow, by up to 1.8 eV.", "r²SCAN+U can choose the wrong magnetic order, or give one to a crystal that really has none."], "caution": "The crystal's structure or ground state is in some doubt; see the notes after the results.", "values": {"conductivity_W_per_m_K": 7.5, "conductivity_by_axis_W_per_m_K": {"a": 7.5, "b": 7.5, "c": 7.4}, "isotopically_pure_conductivity_W_per_m_K": 7.5, "conductivity_in_100_nm_grains_W_per_m_K": 5.0, "conductivity_by_axis_within_one_100_nm_grain_W_per_m_K": {"a": 5.1, "b": 5.1, "c": 4.9}, "frequency_below_which_heat_is_carried_in_100_nm_grains_cm-1": {"50%": 107, "90%": 282}, "percent_of_heat_by_the_lowest_three_branches_in_100_nm_grains": 69, "lattice_thermal_diffusivity_mm2_per_s": 2.5, "isochoric_heat_capacity_MJ_per_m3_K": 2.99, "heat_carriers": {"median_free_path_nm": 39, "median_speed_km_per_s": 3.9, "median_lifetime_ps": 7.8, "percent_of_heat_capacity_that_carries_half_the_heat": 0.57}, "frequency_below_which_heat_is_carried_cm-1": {"50%": 81, "90%": 228}, "percent_of_heat_by_frequency_cm-1": {"0 to 50": 19, "50 to 100": 43, "100 to 150": 19, "150 to 200": 5, "200 to 250": 5, "250 to 300": 3, "300 to 350": 2, "over 350": 4}, "percent_of_heat_by_branch": {"1": 21, "2": 29, "3": 29, "4": 3, "5": 2, "6": 2, "7 to 30": 14}, "modes_that_carry_the_most_heat": [{"branch": 3, "at": "q = (1/11, 0, 0)", "equivalent_wavevectors": 6, "frequency_cm-1": 55, "speed_km_per_s": 8.1, "lifetime_ps": 28, "percent_of_heat": 9.1}, {"branch": 3, "at": "q = (0, 0, 1/3)", "equivalent_wavevectors": 2, "frequency_cm-1": 59, "speed_km_per_s": 7.2, "lifetime_ps": 37, "percent_of_heat": 4.5}, {"branch": 2, "at": "q = (1/11, 0, 1/3)", "equivalent_wavevectors": 6, "frequency_cm-1": 44, "speed_km_per_s": 4.1, "lifetime_ps": 51, "percent_of_heat": 4.4}, {"branch": 1, "at": "q = (1/11, 0, 0)", "equivalent_wavevectors": 6, "frequency_cm-1": 28, "speed_km_per_s": 4.2, "lifetime_ps": 41, "percent_of_heat": 3.6}, {"branch": 2, "at": "q = (1/11, 0, 0)", "equivalent_wavevectors": 6, "frequency_cm-1": 29, "speed_km_per_s": 4.2, "lifetime_ps": 35, "percent_of_heat": 3.0}, {"branch": 1, "at": "q = (0, 1/11, 1/3)", "equivalent_wavevectors": 6, "frequency_cm-1": 42, "speed_km_per_s": 4.0, "lifetime_ps": 36, "percent_of_heat": 2.9}, {"branch": 3, "at": "q = (1/11, 0, 1/3)", "equivalent_wavevectors": 6, "frequency_cm-1": 81, "speed_km_per_s": 7.5, "lifetime_ps": 9.8, "percent_of_heat": 2.8}, {"branch": 3, "at": "q = (0, 1/11, 1/3)", "equivalent_wavevectors": 6, "frequency_cm-1": 79, "speed_km_per_s": 7.2, "lifetime_ps": 8.9, "percent_of_heat": 2.3}], "heat_capacity_weighted_anharmonic_linewidth_percent_of_frequency": 2.3, "cubic_forces_at_classical_thermal_displacements_percent_of_harmonic": 15, "four_phonon_percent_of_heat_carrying_phonons_scattering": 6, "tunnelling_percent_of_conductivity": 7}, "structure": {"cell": {"a": 5.203, "c": 13.777}, "sites": [["Mn", "6a", 0, 0, 0], ["Ti", "6a", 0, 0, 0.2219], ["O", "18b", 0.0568, 0.342, 0.2851]], "relaxed_in": "r²SCAN+U (U = 1.7 eV on Mn and 1.4 eV on Ti)", "starting_structure": "a measured one from the Crystallography Open Database"}, "ground_state": {"method": "r²SCAN+U", "program": "dft", "energy_above_hull_meV_per_atom": 37, "magnetic_order": "antiferromagnetic"}, "notes_on_the_results": {"notes": ["The conductivity would be 6% higher without four-phonon scattering, and unchanged in the relaxation-time approximation.", "Our own correction for the longest sound waves, which phono3py's mesh samples poorly, gives 14% of the conductivity.", "The grains' walls are taken to scatter every phonon. The conductivity in grains includes 0.56 W/(m K) of tunnelling, which was calculated again with the walls' scattering added to the modes' widths. The values by axis within one grain include tunnelling.", "Tunnelling isn't calculated again for the mean values without four-phonon scattering and with one isotope of each element, but is held at 0.55 W/(m K).", "By the fitted force constants, the lowest optical mode at Γ is 159 cm⁻¹, moving the atoms mostly along c, with 92% of its kinetic energy on Mn; and the lowest mode of the waves that double the cell, at q = (0, 1/2, 1), is 116 cm⁻¹, with 63% of its kinetic energy on Mn, 20% on Ti and 18% on O. A mode can be low because its atoms are heavy, so these shares needn't show which atom is held most loosely.", "A separate calculation of its harmonic spectrum, by frozen waves, found no imaginary mode at its own wavevectors.", "The remaining notes are on the crystal's structure and ground state.", "The crystal lies 37 meV per atom above another structure of this formula, a measured one (COD 9007384) in space group R-3."]}, "run_times": {"this_property": ["Drawing of randomly displaced supercells: 2 s on 4 vCPUs (AMD EPYC).", "r²SCAN+U single point, 143 runs (spin-polarised): from 8 s (30 atoms, 9 k-points) to 2.6 min (50 atoms, 2×2×2 k-mesh) on 4 vCPUs, summing to 85 min.", "r²SCAN+U single point, 3 runs (spin-polarised): from 12 s (50 atoms, 2×2×2 k-mesh) to 24 s (40 atoms, 12 k-points) on 16 vCPUs, summing to 48 s.", "PBEsol+U single point, 2 runs (10 atoms, spin-polarised): 15 s (108 k-points) and 15 s (7×7×7 k-mesh) on 4 vCPUs.", "PBEsol+U relaxation (10 atoms, 108 k-points, spin-polarised, 6 steps): 11 s on 4 vCPUs (Intel Xeon 6975P-C).", "PBEsol+U single point with band energies, 3 runs (10 atoms, 7×7×7 k-mesh, spin-polarised): from 17 s (bands at 92 k-points) to 27 s (bands at 37 k-points) on 4 vCPUs (Intel Xeon), summing to 69 s.", "PBEsol+U DFPT permittivity and Born charges with their ground state (10 atoms, 162 k-points, 648-point k-mesh for the field's response in a reduced basis, 2,592-point k-mesh for the sum of the electric susceptibility, spin-polarised): 2.6 min on 16 vCPUs (AMD EPYC).", "phono3py and FourPhonon, phonon Boltzmann transport with three-phonon scattering and randomly sampled four-phonon processes, after a fit of force constants to given forces (10 atoms, 1,089 three-phonon q-points): 3.8 min on 16 vCPUs (AMD EPYC).", "Together these used 7.7 vCPU-hours."]}}